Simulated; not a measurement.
{"formula": "Cu2InGaTe2Se2", "space_group": "C2", "property": "surface energy and band edges", "of": {"face": "(2 0 -1)", "terminations": ["Te, with CuGa at 0.16 Å beneath it as cut", "CuInSe2, with Te at 1.92 Å beneath it as cut"]}, "method": {"name": "r²SCAN+rVV10 on a slab, with HSE06 for the band edges that are marked so", "program": "dft", "known_error": "In our tests on ten faces, ionisation energies were on average 0.4 eV off in HSE06 and 0.8 in r²SCAN, and up to 1.1 and 1.7 too low (MgO), and seven faces' affinities 0.3 and 0.4 eV off on average, and up to 0.9 and 1.2; the surface energy is untested."}, "notes": ["The cut breaks 2.0 Cu–Se (2.45 Å), 2.0 Cu–Te (2.56 Å), 2.0 Ga–Se (2.47 Å) and 2.0 In–Te (2.77 Å) bonds per nm², for the two new faces together.", "The slab's two sides differ, so its energy and stress are their means, and any pair of numbers is in the order of the terminations.", "The slab is bare and stoichiometric. A learned potential (PET-OMat) chose its cut and starting positions, from which r²SCAN+rVV10 relaxed it, with its middle held. A reconstruction may have been missed.", "The remaining notes are on the crystal's structure and ground state.", "r²SCAN+rVV10 puts Cu's and Ag's filled d levels too high, so such a compound's gap is typically 0.6 to 1.1 eV too narrow, and can close.", "With spin–orbit coupling a gap in r²SCAN+rVV10 is usually too narrow, so it needn't be nearer the real one than the gap without."], "values": {"mean_surface_energy_J_per_m2": 0.47, "ionisation_energy_eV": [4.89, 4.87], "electron_affinity_eV": [4.54, 4.52], "ionisation_energy_hse06_eV": [5.3, 5.27], "electron_affinity_hse06_eV": [4.32, 4.29], "mean_tensile_surface_stress_averaged_over_directions_N_per_m": 0.3, "outer_atoms_move_out_from_slab_middle_A": [{"Te": 0.11}, {"Se": {"least": -0.12, "greatest": 0.23}, "Cu": -0.58, "In": -0.56}]}, "structure": {"cell": {"a": 8.336, "b": 11.744, "c": 5.893, "beta": 134.89}, "sites": [["Cu", "2a", 0, 0, 0], ["Cu", "2b", 0, 0.2748, 0.5], ["In", "2a", 0, 0.5055, 0], ["Ga", "2b", 0, 0.769, 0.5], ["Te", "4c", 0.2236, 0.1433, 0.9858], ["Se", "4c", 0.2354, 0.8826, 0.4725]], "relaxed_in": "r²SCAN+rVV10", "starting_structure": "a calculated one from the Materials Project", "slab": {"atoms": 40, "thickness_A": 20.8, "surface_cell": {"a": 7.21, "b": 7.2, "gamma": 109.2}}}, "ground_state": {"method": "r²SCAN+rVV10", "program": "dft", "energy_above_hull_meV_per_atom": 34, "magnetic_order": "none"}, "notes_on_the_results": {"notes": ["The values leave out spin–orbit coupling, which takes the crystal's gap from 0.35 to 0.24 eV, and can move both band edges."]}, "run_times": {"this_property": ["The learned potential PET-OMat, first guess at the structure, which DFT may not use (8 atoms): 9 s on 4 vCPUs (AMD EPYC).", "The learned potential PET-OMat, screening and relaxations of candidate slabs, 3 runs (at most 128 atoms): from 56 s (1 face) to 7.4 min (14 faces) on 16 vCPUs (AMD EPYC), summing to 9.6 min.", "r²SCAN+rVV10 single point, 12 runs: from 19 s (8 atoms, 140 k-points) to 14 min (40 atoms, 16 k-points, cell with vacuum) on 4 vCPUs, summing to 34 min.", "r²SCAN+rVV10 single point, 2 runs (24 atoms, 20 k-points, cell with vacuum): 32 to 34 s each on 16 vCPUs (AMD EPYC).", "r²SCAN+rVV10 relaxation in a fixed cell, 4 runs (16 k-points, cell with vacuum): from 32 s (24 atoms, 5 steps) to 72 s (40 atoms, 6 steps) on 16 vCPUs (AMD EPYC), summing to 3.0 min.", "r²SCAN+rVV10 relaxation in a fixed cell, 2 runs (24 atoms, 16 k-points, cell with vacuum, 6 steps): 5 s each on one H100 GPU.", "r²SCAN+rVV10 single point with band energies (40 atoms, 16 k-points, bands at 20 k-points, cell with vacuum): 2.0 min on 16 vCPUs (AMD EPYC).", "r²SCAN+rVV10 single point with band energies (8 atoms, 112 k-points, bands at 1 k-point): 21 s on 4 vCPUs (AMD EPYC).", "HSE06 single point with band energies (8 atoms, 75 k-points, bands at 2 k-points): 37 s on 16 vCPUs (AMD EPYC).", "HSE06 single point (8 atoms, 75 k-points): 62 s on 16 vCPUs (AMD EPYC).", "r²SCAN+rVV10 single point with band energies (8 atoms, 75 k-points, bands at 1 k-point): 11 s on 4 vCPUs (AMD EPYC).", "r²SCAN+rVV10 single point with band energies, 4 runs (32 atoms, 20 k-points, bands at 29 k-points, cell with vacuum): 73 to 93 s each on 16 vCPUs (AMD EPYC), summing to 5.3 min.", "r²SCAN+rVV10 single point, 9 runs (cell with vacuum): from 12 s (24 atoms, 9 k-points) to 41 s (32 atoms, 20 k-points) on 16 vCPUs (AMD EPYC), summing to 3.5 min.", "HSE06 single point, 5 runs (24 atoms, 9 k-points, cell with vacuum): 65 s to 1.8 min each on 16 vCPUs (AMD EPYC), summing to 6.9 min.", "r²SCAN+rVV10 relaxation in a fixed cell, 4 runs (32 atoms, 16 k-points, cell with vacuum): from 48 s (5 steps) to 71 s (7 steps) on 16 vCPUs (AMD EPYC), summing to 4.1 min.", "Together these used 12 vCPU-hours and 11 s of an H100.", "These runs were for 5 cuts of its faces together."]}}